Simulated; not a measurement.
{"material": "AlN with Sc on 16.7% of the cation sites, with the dopants confined to every second basal plane, stress-free", "wanted": "its permittivity, stiffness and piezoelectric constants", "series": ["AlN with 8 Sc on cation sites, in a cell of 48 formula units, stress-free: the dopants' arrangement changes", "AlN with 8 X on cation sites, in a cell of 48 formula units, with the dopants confined to every second basal plane, stress-free: the element X changes", "AlN with n Sc on cation sites, in a cell of 48 formula units, with the dopants confined to every second basal plane, stress-free: the number n changes"], "method": "Plane-wave PAW DFT in our DFT code, at 0 K, in a neutral periodic cell of 48 formula units, Al40Sc8N48, with a smooth cutoff centred at 570 eV (510 in HSE06). Structures were searched with the learned potential PET-MAD, and relaxed on the forces of r²SCAN+rVV10. The cell's a and c are relaxed, and it keeps its hexagonal shape. Values in r²SCAN, PBEsol, LDA and HSE06 are each relaxed again in that functional, on its own lattice. Gaps are between the last filled and the first empty level on four k-points that include Γ, after a search for lower electronic states. Optical permittivities and Born charges are by perturbation theory, on k-points that our DFT code refines. The ions' harmonic response, the stiffness and the Berry phases are by finite differences on the k-point (¼, ¼, ¼), and in HSE06 on those four points.", "definitions": "Permittivities are relative and at fixed strain, stiffnesses are at fixed field, and piezoelectric constants are the proper ones. All are those of one domain, with no part from moving walls, hopping defects or a change of phase. Axis 3 is c, from a cation to the anion that it bonds along c, and the tensors are averaged about it. d33f = e33/C33 and e31f = e31 − e33·C13/C33 are a clamped film's, kt² = e33²/(e33² + ε₀·ε33·C33), and the sound speed is the longitudinal one at open circuit. The effective polar frequency is that at which one vibration with all the Born charges' strength would give the ions' part of the permittivity. The shifts are means along axis 3, for a field or a strain along it, and linearity is tested only there. Coordinations are Hoppe's effective ones.", "known_errors": ["Mean errors of r²SCAN+rVV10 against measurements at room temperature, with marks that were set beforehand: undoped wurtzites' stiffness, 5% on 15 values (mark 10%); undoped wurtzites' piezoelectric constants, 17% on 6 values (mark 20%); undoped wurtzites' static permittivity, 8% on 5 values (mark 15%); AlScN's stiffness, 5% on 14 values (mark 10%) and 8% on 6 changes with doping (mark 50%); AlScN's piezoelectric constants e, 10% on 11 values (mark 20%) and 22% on 2 changes with doping (mark 50%); AlScN's piezoelectric constants d, 13% on 7 values (mark 30%); d33 in wurtzite alloys other than AlScN, 57% on 4 values (mark 30%), which misses; their gain in d33, 37% on 6 changes with doping (mark 50%); AlN alloys' coupling, 36% on 7 values (mark 30%) and 65% on 2 changes with doping (mark 50%), which misses; AlN alloys' sound speed, 6% on 5 values (mark 7%) and 20% on 3 changes with doping (mark 50%); AlN alloys' static permittivity, 19% on 8 values (mark 20%); wurtzites' optical permittivity, 12% on 11 values (mark 10%) and 37% on 5 changes with doping (mark 50%), which misses.", "For AlN and its alloys alone, the sizes were off by these amounts: static permittivity −35 to +15% (9 values); constants e −13 to +24% (14 values); constants d −22 to +28% (9 values); coupling −4 to +94% (7 values); stiffness −16 to +14% (19 values); optical permittivity −6 to −3% (3 values).", "Most alloys' measured values are films' or resonators', and laboratories differ by up to about half, so that error may not all be the method's. Strained films, GaN's piezoelectric constants and hosts other than AlN, GaN and ZnO weren't checked against measurements.", "Against denser k-meshes, in three alloys, the semilocal permittivities, stiffnesses and e33 moved by 0.2% at most, and the shears' e by under 2%.", "In 8 polar cells VASP, along our DFT code's patterns of shifts, differed on average by 12.6% in the ions' part of ε33, 1.2% in e33 and 0.3% in C33.", "In 12 nitride alloys, the standard deviation between two or three quasi-random arrangements was 0 to 8% in e33, 1 to 12% in d33f and 0 to 5% in ε33."], "phases": {"wurtzite": {"static_permittivity_33": {"r²SCAN+rVV10": 10.48, "r²SCAN": 10.51, "PBEsol": 11.23, "LDA": 10.98, "HSE06": 10.41}, "static_permittivity_11": {"r²SCAN+rVV10": 8.68, "r²SCAN": 8.72, "PBEsol": 9.22, "LDA": 9.03, "HSE06": 8.57}, "optical_permittivity_33": {"r²SCAN+rVV10": 4.77, "r²SCAN": 4.75, "PBEsol": 5.21, "LDA": 5.13, "HSE06": 4.61}, "optical_permittivity_11": {"r²SCAN+rVV10": 4.62, "r²SCAN": 4.6, "PBEsol": 5.01, "LDA": 4.95, "HSE06": 4.47}, "e33_C_per_m2": {"r²SCAN+rVV10": 1.82, "r²SCAN": 1.76, "PBEsol": 1.9, "LDA": 1.99, "HSE06": 1.84}, "e31_C_per_m2": {"r²SCAN+rVV10": -0.64, "r²SCAN": -0.61, "PBEsol": -0.66, "LDA": -0.69, "HSE06": -0.64}, "e15_C_per_m2": {"r²SCAN+rVV10": -0.3, "r²SCAN": -0.29, "PBEsol": -0.32, "LDA": -0.33, "HSE06": -0.3}, "d33_pm_per_V": {"r²SCAN+rVV10": 9.0, "r²SCAN": 8.5, "PBEsol": 10.7, "LDA": 10.9, "HSE06": 9.2}, "d31_pm_per_V": {"r²SCAN+rVV10": -3.5, "r²SCAN": -3.3, "PBEsol": -4.2, "LDA": -4.3, "HSE06": -3.6}, "d15_pm_per_V": {"r²SCAN+rVV10": -2.8, "r²SCAN": -2.7, "PBEsol": -3.3, "LDA": -3.3, "HSE06": -2.8}, "d33f_pm_per_V": {"r²SCAN+rVV10": 6.07, "r²SCAN": 5.85, "PBEsol": 6.96, "LDA": 7.01, "HSE06": 6.2}, "e31f_C_per_m2": {"r²SCAN+rVV10": -1.39, "r²SCAN": -1.32, "PBEsol": -1.51, "LDA": -1.6, "HSE06": -1.4}, "thickness_coupling_kt2_percent": {"r²SCAN+rVV10": 10.6, "r²SCAN": 9.9, "PBEsol": 11.8, "LDA": 12.5, "HSE06": 11.0}, "C33_GPa": {"r²SCAN+rVV10": 299, "r²SCAN": 300, "PBEsol": 273, "LDA": 284, "HSE06": 296}, "C11_GPa": {"r²SCAN+rVV10": 353, "r²SCAN": 352, "PBEsol": 330, "LDA": 346, "HSE06": 354}, "C12_GPa": {"r²SCAN+rVV10": 143, "r²SCAN": 139, "PBEsol": 139, "LDA": 147, "HSE06": 142}, "C13_GPa": {"r²SCAN+rVV10": 123, "r²SCAN": 120, "PBEsol": 122, "LDA": 129, "HSE06": 124}, "C44_GPa": {"r²SCAN+rVV10": 106, "r²SCAN": 106, "PBEsol": 98, "LDA": 102, "HSE06": 108}, "sound_speed_along_c_km_per_s": {"r²SCAN+rVV10": 10.03, "r²SCAN": 10.02, "PBEsol": 9.67, "LDA": 9.77, "HSE06": 10.0}, "gap_eV": {"r²SCAN+rVV10": 4.15, "r²SCAN": 4.18, "PBEsol": 3.68, "LDA": 3.68, "HSE06": 5.03}, "lattice_constants_A": {"r²SCAN+rVV10": [3.177, 5.015], "r²SCAN": [3.181, 5.025], "PBEsol": [3.184, 5.015], "LDA": [3.159, 4.972], "HSE06": [3.179, 5.011]}, "what_explains_them_in_r²SCAN+rVV10": {"c_over_a": 1.578, "mean_u": 0.3858, "least_and_most_buckling_of_a_column_A": [0.36, 0.64], "volume_per_cation_site_A3": 21.92, "density_g_per_cm3": 3.332, "by_element": {"Al": {"coordination": 4.0, "bond_A": 1.9, "bader_charge_e": 2.5, "born_charge_11_33_e": [2.58, 2.71], "shift_against_N_pm_per_MV_per_cm": 0.23, "shift_against_N_pm_per_percent_of_strain": 0.96}, "Sc": {"coordination": 4.0, "bond_A": 2.05, "bader_charge_e": 1.88, "born_charge_11_33_e": [3.01, 3.12], "shift_against_N_pm_per_MV_per_cm": 0.34, "shift_against_N_pm_per_percent_of_strain": 1.92}, "N": {"coordination": 3.9, "bond_A": 1.916, "bader_charge_e": -2.39, "born_charge_11_33_e": [-2.65, -2.78]}}, "largest_shear_stress_that_the_held_shape_leaves_GPa": 0.2, "effective_polar_frequency_11_33_per_cm": [642, 567], "ions'_part_of_the_permittivity_33": {"linear": 5.71, "between fields of ±1 MV/cm": 5.7}, "with_the_ions_clamped": {"e33_C_per_m2": -0.49, "C33_GPa": 416}, "ions'_part_of_e33_C_per_m2": {"linear": 2.31, "between strains of ±0.5%": 2.31}}}}, "changes": {"from": "AlN with Sc on 16.7% of the cation sites, stress-free", "the wurtzite phase's static permittivity along c": {"r²SCAN+rVV10": -0.44, "r²SCAN": -0.43, "PBEsol": -0.43, "LDA": -0.43, "HSE06": -0.45, "methods_agree_on_the_sign": "yes"}, "the wurtzite phase's e33, in C/m²": {"r²SCAN+rVV10": -0.17, "r²SCAN": -0.16, "PBEsol": -0.18, "LDA": -0.19, "HSE06": -0.17, "methods_agree_on_the_sign": "yes"}, "the wurtzite phase's d33 with its plane clamped, in pm/V": {"r²SCAN+rVV10": -0.91, "r²SCAN": -0.86, "PBEsol": -1.03, "LDA": -1.09, "HSE06": -0.91, "methods_agree_on_the_sign": "yes"}, "the wurtzite phase's thickness coupling kt², in %": {"r²SCAN+rVV10": -2.0, "r²SCAN": -1.9, "PBEsol": -2.0, "LDA": -2.4, "HSE06": -1.9, "methods_agree_on_the_sign": "yes"}, "the wurtzite phase's C33, in GPa": {"r²SCAN+rVV10": 14, "r²SCAN": 13, "PBEsol": 13, "LDA": 15, "HSE06": 13, "methods_agree_on_the_sign": "yes"}}, "r²SCAN+rVV10_structure_of_the_wurtzite_phase": {"cell_A": [[9.532, 0.0, 0.0], [0.0, 11.006, 0.0], [0.0, 0.0, 10.029]], "fractional_positions": {"Al": "0.9987 0.0086 0.0002; 0.1624 0.2530 0.0004; 0.9985 0.1677 0.2506; 0.1616 0.4152 0.2480; 0.9945 0.0055 0.5019; 0.1590 0.2531 0.5002; 0.9991 0.1692 0.7508; 0.1651 0.4165 0.7531; 0.9981 0.4934 0.0005; 0.9955 0.6624 0.2554; 0.1612 0.9194 0.2532; 0.9920 0.4942 0.5006; 0.9983 0.6613 0.7477; 0.1634 0.9204 0.7512; 0.3328 0.1732 0.2558; 0.5056 0.4160 0.2515; 0.5054 0.2527 0.5019; 0.3299 0.1704 0.7465; 0.5011 0.4201 0.7506; 0.3334 0.4989 0.0020; 0.5019 0.7424 0.9998; 0.3375 0.6675 0.2491; 0.5061 0.9134 0.2555; 0.5080 0.7476 0.5014; 0.3365 0.6647 0.7541; 0.5006 0.9125 0.7476; 0.8357 0.2532 0.0007; 0.6678 0.1661 0.2570; 0.8322 0.4158 0.2506; 0.6715 0.9981 0.5028; 0.8327 0.2503 0.5000; 0.6701 0.1685 0.7445; 0.8329 0.4155 0.7509; 0.6676 0.5005 0.9995; 0.6671 0.6654 0.2543; 0.8349 0.9170 0.2576; 0.6723 0.4985 0.5009; 0.8302 0.7481 0.5012; 0.6651 0.6641 0.7481; 0.8373 0.9179 0.7451", "Sc": "0.1642 0.7475 0.9950; 0.1635 0.7498 0.4954; 0.3324 0.0017 0.9991; 0.5013 0.2550 0.9948; 0.3364 0.0044 0.4905; 0.3344 0.4951 0.4921; 0.6714 0.0003 0.9945; 0.8329 0.7479 0.9960", "N": "0.9973 0.0022 0.1912; 0.1653 0.2492 0.1909; 0.9962 0.1680 0.4406; 0.1489 0.4124 0.4354; 0.0003 0.0044 0.6900; 0.1634 0.2522 0.6902; 0.9990 0.1727 0.9420; 0.1662 0.4167 0.9448; 0.9973 0.4988 0.1902; 0.1643 0.7493 0.2088; 0.9849 0.6561 0.4433; 0.1512 0.9262 0.4389; 0.9989 0.4963 0.6906; 0.1670 0.7501 0.7079; 0.9977 0.6487 0.9335; 0.1535 0.9252 0.9384; 0.3355 0.0013 0.2147; 0.5023 0.2492 0.2025; 0.3323 0.1873 0.4440; 0.5181 0.4118 0.4389; 0.3340 0.0009 0.7021; 0.5006 0.2522 0.6945; 0.3204 0.1760 0.9335; 0.5007 0.4301 0.9390; 0.3336 0.4978 0.1974; 0.5033 0.7492 0.1904; 0.3480 0.6725 0.4353; 0.5172 0.9088 0.4432; 0.3316 0.4992 0.6998; 0.5002 0.7471 0.6901; 0.3430 0.6593 0.9430; 0.5008 0.9013 0.9349; 0.6693 0.0003 0.2037; 0.8319 0.2499 0.1925; 0.6679 0.1639 0.4478; 0.8309 0.4130 0.4403; 0.6671 0.9996 0.6945; 0.8350 0.2513 0.6891; 0.6800 0.1746 0.9308; 0.8320 0.4158 0.9418; 0.6684 0.5008 0.1906; 0.8329 0.7508 0.2046; 0.6686 0.6630 0.4442; 0.8355 0.9157 0.4479; 0.6686 0.4988 0.6908; 0.8328 0.7492 0.6939; 0.6578 0.6591 0.9356; 0.8489 0.9223 0.9311"}}, "run_times": ["one phase's search with PET-MAD, and its r²SCAN+rVV10 relaxations in our DFT code, 2 runs (96 atoms): 145 to 199 s each on 8 vCPUs (AMD EPYC).", "r²SCAN+rVV10 relaxations and responses to fields and strains, for 1 phase, in our DFT code (96 atoms): 597 s on 16 vCPUs (AMD EPYC).", "the phases relaxed again in r²SCAN, in our DFT code, with steps from PET-MAD (96 atoms): 49 s on 8 vCPUs (AMD EPYC).", "r²SCAN relaxations and responses to fields and strains, for 1 phase, in our DFT code (96 atoms): 439 s on 16 vCPUs (AMD EPYC).", "the phases relaxed again in PBEsol, in our DFT code, with steps from PET-MAD (96 atoms): 33 s on 8 vCPUs (AMD EPYC).", "PBEsol relaxations and responses to fields and strains, for 1 phase, in our DFT code (96 atoms): 299 s on 16 vCPUs (AMD EPYC).", "the phases relaxed again in LDA, in our DFT code, with steps from PET-MAD (96 atoms): 31 s on 8 vCPUs (AMD EPYC).", "LDA relaxations and responses to fields and strains, for 1 phase, in our DFT code (96 atoms): 220 s on 16 vCPUs (AMD EPYC).", "HSE06 relaxations and responses to fields and strains, for 1 phase, in our DFT code (96 atoms): 102 s on one H200."]}